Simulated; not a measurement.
{"formula": "Na3Ag2SbO6", "space_group": "C2/m", "property": "band gap", "method": {"name": "HSE06, without phonons or spin–orbit coupling, but for the values that name the coupling", "program": "dft", "known_error": "We have no test on such magnets, and in our tests on 44 magnetic insulators of 3d metals HSE06 missed the measured gap by 0.7 eV on average."}, "notes": ["Whether the gap is direct is judged in the zone of the magnetic cell, which is twice as large as the crystal's primitive cell and folds its bands.", "That is with the moments along c, and is only an estimate, since a magnet's band edges may be other states in the two methods.", "The remaining notes are on the crystal's structure and ground state.", "r²SCAN can choose the wrong magnetic order, or give one to a crystal that really has none."], "structure": {"cell": {"a": 6.009, "b": 9.433, "c": 5.876, "beta": 115.05}, "sites": [["Na", "2a", 0, 0, 0], ["Na", "4g", 0, 0.3256, 0], ["Ag", "4h", 0, 0.1691, 0.5], ["Sb", "2d", 0, 0.5, 0.5], ["O", "4i", 0.2726, 0, 0.6833], ["O", "8j", 0.2009, 0.3493, 0.7336]], "relaxed_in": "r²SCAN", "starting_structure": "a calculated one, made by putting other elements into a structure from the Materials Project or the Crystallography Open Database and relaxing it with the learned potential PET-OMat"}, "values": {"band_gap_eV": 1.97, "gap_type": "indirect", "least_direct_gap_eV": 2.08, "band_gap_with_spin_orbit_eV": 1.97, "sizes_of_the_largest_moments_within_atomic_spheres_μB": {"Ag": 0.46, "O": 0.23}}, "ground_state": {"method": "r²SCAN", "program": "dft", "energy_above_hull_meV_per_atom": 35, "band_gap_eV": 0.75, "band_gap_with_spin_orbit_eV": 0.74, "magnetic_order": "antiferromagnetic"}, "notes_on_the_results": {"notes": ["Spin–orbit coupling doesn't change the gap in r²SCAN on this structure, and so is taken not to change HSE06's."]}, "run_times": {"this_property": ["HSE06 single point with band energies (24 atoms, 24 k-points, bands at 10 k-points, spin-polarised): 84 s on 16 vCPUs (Intel Xeon)."]}}